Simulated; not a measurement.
{"film": "ScSi", "face": "ScSi(010)", "precursor": "Sc(Me-amd)Cp2", "co_reactants": ["SiH3CH3"], "abbreviations": {"HMe-amd": "N,N'-dimethylacetamidine, C4H10N2", "Me-amd": "N,N'-dimethylacetamidinate, C4H9N2", "CpH": "cyclopentadiene, C5H6", "Cp": "cyclopentadienyl, C5H5"}, "about": "A calculated cycle of thermal atomic layer deposition (ALD), in growth on one face of the film itself, so it says nothing of nucleation on another material. Its values are calculated, and use a measurement only where they say so. The precursor and the process may never have been tried, and volatility wasn't calculated. * marks an adsorbed species, (g) a gas and (s) a solid. Formulas show which atoms are joined, and no multiple bonds.", "caveat": "In rev-vdW-DF2's tests of this slab with Cl, CO and an adatom, a finer k-mesh than the energies' moved an energy of adsorption by up to 0.01 eV (0.6%), a wider cell (where the site was the same) by 0.007 eV (0.3%), and more held layers by 0.02 eV (1.1%), where the percentages are of those energies' mean size. Its low work function can bring the program's warning of density in the vacuum, but 7.5 Å more vacuum moved the energies of HN(CH₃)₂, CH₃ and Br by at most 0.001 eV (0.1% of their binding).", "series": ["Thermal ALD on ScSi(010) with SiH3CH3, in which the metal's precursor changes", "Thermal ALD on ScSi(010) from Sc(Me-amd)Cp2, in which the co-reactant changes", "Thermal ALD from Sc(Me-amd)Cp2 and SiH3CH3, in which the film or its face changes"], "conditions": "Sc(Me-amd)Cp2 at 10 Pa for 2 s, then SiH3CH3 at 100 Pa for 10 s, each followed by 5 s in vacuum.", "method": {"slab": "The slab was cut from the crystal at rev-vdW-DF2's lattice (a = 3.975, b = 9.870, c = 3.658 Å), and is 7.6 Å thick, with its lowest 50% of atoms held and Sc and Si outermost. In rev-vdW-DF2 it had the lowest surface energy of 26 endings of 9 low-index faces that aren't polar, each in its smallest cell, at chemical potentials midway between those of the film's equilibria with its two neighbouring solids.", "dft": "Plane-wave PAW DFT in our DFT code. Each adsorbed fragment and each step was calculated alone on a slab about 11 to 14 Å wide. Learned potentials proposed poses and paths, and rev-vdW-DF2 gave the structures and the adsorbates' harmonic vibrations. r²SCAN+rVV10, optB88-vdW and RPBE are single points on those. optB88-vdW is close kin to rev-vdW-DF2, so their agreement shows little. RPBE has no dispersion, and can leave a molecule unbound on those structures, which acts as a false barrier to its landing, so its kinetics means little for bulky precursors.", "network": "The steps were listed by rule: the loss of each ligand, the scissions of small fragments, chosen transfers of H and of ligands, and the ways to volatile products. A step outside that list may be faster. A metal complex or silane that any of our cycles doses is taken only in the pose in which it lands, even where a step makes it on the face. Some have a form that is lower by 0.2 to about 2 eV, so such a step can be far too slow. A larger ligand breaks down only by the one or two routes that a rough search with the learned potential PET-MAD found easiest, and takes H in one order. That choice matters: for one Ru precursor, adding other cycles' carbon fragments cut the growth 7 to 600 times, and the precursor's own deposition thousands of times.", "rates": "Harmonic transition-state theory, on the adsorbates' own modes less a saddle's lowest, with those under 50 cm⁻¹ raised to that, and ideal gases with their full entropy. There's no tunnelling, and equivalent paths count once. Diffusion and a molecule's landing in its adsorbed state are assumed to have no barrier. An atom joins or leaves a solid, with no barrier, as a bare adatom. On a flat face a lone one usually lies well above the solid, so the last ligand may leave more easily at a real step or island. A metal atom can also do so with one of the face's O, as at a kink, and in a further run with one halogen. Either can give etching, which may or may not be real. Where DFT's layers of a compound film's own elements, or of Al or Zn, gather into islands, atoms also pass straight between those and the solids, which can speed etching as well as growth, though a step's values are a lone adatom's. Other atoms first have to leave theirs.", "simulation": "Our own mean-field rate equations, with 15 sites a nm² and nothing fitted to measurements, ran from the clean face for up to 100 cycles. Residues can go on building up for thousands, so even a growth that isn't marked as still changing may later fall, or stop. By-products never return, one with a metal, Si or B but no C or H leaves no faster than its vapour pressure in that functional allows (where it isn't also a reactant, and the calculated solids and 100 Pa of O2 can make it up; RPBE's is often many powers of ten above the others', and can give false etching), and the face keeps its structure. In a cycle, residues stay on top and block the face, and a solid that their chemical potentials favour is only noted. The precursor was also run by itself, on the steps that all its cycles on this face share, and once more with its metal's carbides, nitrides, oxides and phosphides free to grow and one atomic layer of the film within reach. Any carbon of its own can also become graphite, with no barrier, in a third such run, and in no other. In those three its own O, and its N except on a nitride, are crowded as its other fragments are. No other solid has a surface of its own, so the model can miss the growth of an oxide that ends a real window. The cycles ended sooner only where they repeated exactly, or were very slow to integrate. Any others are marked as still changing if their deposit varied by over 5% plus 0.005 atoms a nm² in the last 30, unless they swing. A swing's mean can depend on the time steps. The metal and each calculated compound of the film's two elements can grow, with no barrier to nucleation or to mixing, though a bare metal atom reaches a compound only through its pure solid, and one atomic layer of the earlier film can react in each cycle, or in the whole of a reactant's run by itself. Many windows rest on that depth. Si or B that nothing takes up stays adsorbed, so its dose limits itself by assumption. Bare foreign adatoms that are under 1e-20 a site name no solid, unless the face also holds islands of them, or bare carbon chains.", "crowding": "A fragment's binding weakens as in DFT's layers of it, or of one with the same two or more atoms other than H, and steeply beyond the densest, which a small cell can make too sharp for a large ligand. Any other, and NH3, is raised by the layer's spreading pressure times its van der Waals footprint, and if it's volatile by at most its binding. Any attraction in DFT's layers is left out, unless single atoms gather into islands. A gas with a calculated vapour pressure counts as volatile above 1e-4 Pa, a sharp switch that can itself start or stop the growth. Only this cycle's own layers lend their curves, so another cycle on this face may crowd the same fragment differently. A molecule that may lie on top of the layer takes almost no room, so one that evaporates slowly can pile up past a layer. A metal complex's saddle is raised as its reactants are, and any other by the mean of its two sides. There are no hydrogen bonds between unlike species, so NH3 and H2O are hindered too much. In 5678 of our rev-vdW-DF2 calculations of a fragment or a saddle in a layer of another, made after this rule was chosen, the mean rise was 0.52 eV, and 0.80 eV by this rule, whose mean error was 0.50 eV (77% of the rises' mean size). 40% of those layers were of O, CO, Cl or F, and 75% on pure metals. A full layer can jam, since a step's products need their whole size in it, which can give a false lack of growth. Growth can be very sensitive to those sizes: making one residue 7% smaller cut one cycle's a hundredfold, and giving fragments that differ only in H their own sizes, in place of one, moved some onsets by over 200 K, in several functionals alike. The model also assumes that H crowds only H, that bare metal atoms crowd only each other, that a co-reactant's own O, N, halogen, Si, B, Al or Zn species crowd only each other (but for O beside a halide or oxide precursor), and that all the rest crowd each other. In DFT's layers those groups do crowd each other. The assumption stands in for a real layer's defects and for reactions on top of it, so the groups' amounts can add up to more than a real face holds. One further run has a single group. Where a layer was calculated in two cells, and its lone fragment binds more strongly in the wider one than in the narrower, that gain is left out, as is any smaller repulsion."}, "checks_against_measurements": ["This model missed our pass mark against published processes (70% of each outcome right, and temperatures within 50 K, better than guessing their median and 75% in order). So did an earlier version, whose cases guided its changes. It ran at its own doses, on flat faces, and is fitted to no case, but wasn't built blind to any. Growth counted, self-limited or not, at any temperature that the paper tried, unless one foreign solid stayed favoured. The figures are rev-vdW-DF2's. Its new cases are too few for a pass. Of 6 processes that grew the metal, it grew it in 3, but all of those are just old cases with one more dose. In 6 that grew an oxide or a nitride, it grew no metal, but nothing else either. For 7 precursors, its temperatures of decomposition were a mean 219 K from the published ones (42% of the absolute temperature; +162 K with its sign), or 120 K (23%; +40 K) if their carbon can become graphite, against 85 K for guessing their median. Many of the published ones are only upper bounds, and one is disputed. On the old cases, which are no test of the changes, it grew the metal in 19 of the 24 that did (RPBE in 4, and rev-vdW-DF2 in 2 if every adsorbate crowds every other), and wrongly in 3 of the 11 that didn't. It was off by 78 K (16%; +58 K) in 18 lowest reported temperatures of growth, against 47 K for guessing, and by 267 K (50%; +255 K) in 8 of decomposition, or 126 K (24%; +37 K) with graphite, against 86 K. Temperatures outside 50 to 650 °C count as those ends, and without graphite 9 of the 15 precursors didn't decompose below 650 °C. Most of the processes that grew the metal burn the ligands of Ru, Rh or Ir, and none confirms the model's growth from a chloride, or of a silicide or an aluminide.", "The model also missed our pass mark on published processes for Co, Cu, Ni, Pt, W and four nitrides, with no silicide or aluminide among them. They were listed beforehand, but the model was then changed after runs on closely related cycles, and a few weren't calculated. In rev-vdW-DF2 it grew the metal in 13 of 15 that did (7 if every adsorbate crowds every other, and 4 in RPBE), though two of those were only a Cu precursor's own decomposition. The count stayed at 13 until more of nitrogen's steps were added, which made it 14, but that came after these results had been seen, so the gain is no test. It grew the metal in just 2 of 12 more that had been set aside as poorer tests. It grew a conducting nitride in 2 of 10 that did, and only from 450 °C. Of 28 that gave an oxide, another nitride or nothing, it wrongly grew the conductor in 11 (4 with that crowding), and nothing in 14. With O₂ or O₃ as the only co-reactant, all 12 processes of Co, Cu, Ni and W really gave oxides, but it gave the metal in 7. It was off by a mean 122 K (23% of the absolute temperature; +89 K with its sign) in 11 lowest reported temperatures of growth, most of all on the nitrides, against 79 K for guessing their median. In 11 temperatures of decomposition, many only bounds and none on Cu or Ni, it was off by 264 K (51%; +264 K), or 135 K (26%; +84 K) with graphite, against 66 K. Those figures count as 650 °C the 2 that didn't grow below that, and the 7 that didn't decompose (1 with graphite).", "Against the tabulated enthalpies of 26 whole reactions of 12 precursors (halides, carbonyls and RuO₄), for each molecule of precursor, the mean absolute error was 1.57 eV (47% of the mean size) in rev-vdW-DF2, 1.59 (47%) in r²SCAN+rVV10, 1.94 (57%) in optB88-vdW and 1.76 (52%) in RPBE. Every one was too far uphill in every method, so the methods' spread doesn't show this error. VASP repeated three of them in all but RPBE, and was a further 0.05 to 0.36 eV uphill (2% to 13% of the error). In rev-vdW-DF2, 93 differences between them of over 0.3 eV (5.1 on average) were 15% off, and 95% had the right sign. So rev-vdW-DF2 missed our pass mark (0.5 eV and 15%). For 3 that burn two precursors' ligands, the mean absolute error was 5.53 eV (8.9% of the mean size) in rev-vdW-DF2, 4.46 (7.1%) in r²SCAN+rVV10, 5.67 (9.1%) in optB88-vdW and 4.88 (7.8%) in RPBE. So rev-vdW-DF2 missed our pass mark (the same).", "Against 15 barriers of small molecules on Ru, Rh, Ir and NiAl, derived from measurements (three are those of functionals that match molecular beams, one of them RPBE), the mean absolute error was 0.41 eV (46% of the mean size) in rev-vdW-DF2, 0.50 (55%) in r²SCAN+rVV10, 0.35 (39%) in optB88-vdW and 0.16 (18%) in RPBE. On average rev-vdW-DF2 put the 7 from the gas 0.56 eV (77%) too low, the 5 splittings on the surface 0.29 eV (31%) too low and the 3 recombinations 0.28 eV (22%) too high. In rev-vdW-DF2, 29 differences between them of over 0.2 eV (0.87 on average) were 58% off, and 86% had the right sign. So rev-vdW-DF2 missed our pass mark (0.2 eV and 25%, with differences under 50% off and 85% right in sign). RPBE met it. Trends between faces are barely tested. No measured case had a halogen, a precursor or a large ligand, or was on Mo or a silicide.", "Against 9 binding energies of H, O and small molecules on Ru, Rh and Ir, derived from measurements, the mean absolute error was 0.33 eV (29% of the mean size) in rev-vdW-DF2, 0.49 (43%) in r²SCAN+rVV10, 0.33 (29%) in optB88-vdW and 0.29 (25%) in RPBE. In rev-vdW-DF2, all of them were too strong. RPBE's error is mostly that of NH₃ and two alkanes, which it binds too weakly or not at all. In rev-vdW-DF2, 7 differences between them of over 0.2 eV (0.61 on average) were 25% off, and 100% had the right sign. So rev-vdW-DF2 missed our pass mark (0.2 eV and 25%, with differences under 50% off and 85% right in sign). Trends between faces are barely tested. No measured case had a halogen, a precursor or a large ligand, or was on Mo or a compound."], "this_network": {"fragments": 89, "steps": {"with a saddle": 129, "with no saddle on their lowest proposed path": 3, "with an estimated top": 4, "left out for want of a value": 1}, "layers": 18, "left_out": ["Sc(Me-amd)Cp2* + H* → ScCp2* + HMe-amd*"]}, "how_steps_are_given": "Each functional's list is the reaction energy and the barrier (electronic, in eV), and log10 of the rate constant per second at 200, 300 and 400 °C. All are for the bare face, and count from reactants that lie apart, so crowding changes them. A rate is the constant times each reactant's coverage, and a landing's is for one site at its dose's pressure. The bonds and the prefactor are rev-vdW-DF2's, and the prefactor goes with the electronic barrier at 300 °C. The lists of fastest steps rank only scissions, chosen transfers and desorption, and not additions or most other reverse steps, which may be faster.", "cycle": {"simulation": "rev-vdW-DF2's at 400 °C", "outcome": "no growth of ScSi, with solid SiC favoured", "route": "A closed route for one unit of film, which doesn't run at any useful rate. It's pieced together from the commonest steps in any of that simulation's cycles, with a preference for taking up a co-reactant and for ordinary by-products.", "net": {"reaction": "Sc(Me-amd)Cp2(g) + SiH3CH3(g) → ScSi(s) + 5/2 CpH(g) + 3/2 HCN(g) + 9/4 H2(g) + 1/4 N2(g) + CH4(g)", "agreement": "The functionals disagree on the sign at 300 °C, where they differ by up to 1.84 eV, or 206% of its mean size.", "by_other_methods": {"about": "Enthalpy at 298 K, partly from measurement. The gases and the solid's free atoms are in each method, in Gaussians, with rev-vdW-DF2's vibrations. The atoms condense by their elements' measured enthalpies of sublimation (CRC Handbook, 2000), and a compound forms from its elements in rev-vdW-DF2. It has no spin–orbit coupling, whose lowering of a heavy atom would put deposition further downhill. No rate or simulation uses it. Against the tabulated enthalpies of 12 reductions of gaseous halides and oxides by H₂, the mean absolute error was 0.46 eV (20% of the mean size) in ωB97M-V, 0.55 (23%) in ωB97M(2) and 0.35 (15%) in CCSD(T). So ωB97M-V missed our pass mark (0.5 eV and 15%). On the 26 reactions by which the slabs' methods were checked, the mean absolute error was 0.72 eV (21% of the mean size) in ωB97M-V, 0.85 (25%) in ωB97M(2) and 0.32 (9.4%) in CCSD(T). On the 3 that burn ligands, the mean absolute error was 1.68 eV (2.7% of the mean size) in ωB97M-V, 1.68 (2.7%) in ωB97M(2) and 0.32 (2.1%) in CCSD(T) (on the 1 that gave a value). No scored case had Rh or Ir.", "enthalpy_at_25_°C_eV": {"CCSD(T)": 4.96, "ωB97M-V": 5.0, "ωB97M(2)": 4.98}}}, "doses": [{"dose": "Sc(Me-amd)Cp2", "sum": "5/4 Sc(Me-amd)Cp2(g) + Si* → ScSi(s) + 1/4 Sc(CH3NC(CH3)NCH2)* + 5/2 CpH(g) + 1/2 cyclo[CCCCHCH]* + 3/2 HCN(g) + 17/8 H2(g) + 1/2 N*", "steps": [{"step": "Sc(Me-amd)Cp2(g) → Sc(Me-amd)Cp2*", "times": "5/4", "rev-vdW-DF2": [-2.62, 0.0, 3.7, 3.7, 3.6], "r²SCAN+rVV10": [-2.67, 0.0, 3.7, 3.7, 3.6], "optB88-vdW": [-2.8, 0.0, 3.7, 3.7, 3.6], "RPBE": [0.06, 0.06, -6.1, -5.9, -5.7]}, {"step": "Sc(Me-amd)Cp2* → Sc(Me-amd)(Cp)* + (Cp)*", "times": "5/4", "rev-vdW-DF2": [-0.71, 0.1, 12.4, 12.6, 12.7], "r²SCAN+rVV10": [-0.68, 0.09, 12.5, 12.6, 12.7], "optB88-vdW": [-0.67, 0.07, 12.7, 12.8, 12.9], "RPBE": [-1.14, 0.0, 13.0, 13.1, 13.1], "bonds_at_the_saddle": "Sc–C 3.10 Å", "log10_prefactor": 13.4}, {"step": "Sc(Me-amd)(Cp)* → Sc(Me-amd)* + (Cp)*", "times": "5/4", "rev-vdW-DF2": [1.22, 1.71, -4.7, -1.6, 0.6], "r²SCAN+rVV10": [1.19, 1.7, -4.5, -1.5, 0.7], "optB88-vdW": [1.2, 1.64, -3.9, -0.9, 1.2], "RPBE": [1.04, 1.59, -3.4, -0.5, 1.5], "bonds_at_the_saddle": "Sc–C 3.18 Å", "log10_prefactor": 13.5}, {"step": "Sc(Me-amd)* → Sc(CH3NC(CH3)NCH2)* + H*", "times": "5/4", "rev-vdW-DF2": [0.11, 1.01, 3.6, 5.2, 6.3], "r²SCAN+rVV10": [0.11, 1.07, 2.9, 4.6, 5.8], "optB88-vdW": [0.07, 1.01, 3.6, 5.2, 6.3], "RPBE": [0.16, 1.1, 2.6, 4.4, 5.6], "bonds_at_the_saddle": "C–H 1.71 Å", "log10_prefactor": 14.1}, {"step": "Sc(CH3NC(CH3)NCH2)* → Sc* + CH3NC(CH3)NCH2*", "rev-vdW-DF2": [1.33, 1.63, -4.8, -1.7, 0.4], "r²SCAN+rVV10": [1.5, 1.83, -6.8, -3.5, -1.1], "optB88-vdW": [1.31, 1.59, -4.3, -1.4, 0.7], "RPBE": [1.13, 1.56, -4.0, -1.1, 0.9], "bonds_at_the_saddle": "Sc–N 4.23 Å", "log10_prefactor": 12.6}, {"step": "CH3NC(CH3)NCH2* → CH3NC(CH3)N* + CH2*", "rev-vdW-DF2": [-0.04, 1.3, 0.6, 2.9, 4.5], "r²SCAN+rVV10": [-0.09, 1.41, -0.6, 1.9, 3.7], "optB88-vdW": [-0.08, 1.22, 1.4, 3.6, 5.1], "RPBE": [-0.13, 0.7, 3.0, 4.7], "bonds_at_the_saddle": "C–N 2.28 Å", "log10_prefactor": 14.3}, {"step": "CH3NC(CH3)N* → CH3CNCH3* + N*", "rev-vdW-DF2": [0.52, 1.04, 1.6, 3.4, 4.7], "r²SCAN+rVV10": [0.6, 1.09, 1.1, 3.0, 4.3], "optB88-vdW": [0.5, 1.04, 1.5, 3.3, 4.6], "RPBE": [0.79, 1.46, -2.9, -0.3, 1.5], "bonds_at_the_saddle": "C–N 1.95 Å", "log10_prefactor": 12.5}, {"step": "CH3CNCH3* → CH3NCCH2* + H*", "rev-vdW-DF2": [-0.31, 0.74, 5.6, 6.7, 7.4], "r²SCAN+rVV10": [-0.33, 0.8, 5.0, 6.1, 7.0], "optB88-vdW": [-0.32, 0.76, 5.4, 6.5, 7.3], "RPBE": [0.05, 1.14, 1.3, 3.1, 4.4], "bonds_at_the_saddle": "C–H 1.71 Å", "log10_prefactor": 13.1}, {"step": "CH3NCCH2* → CH3NCCH* + H*", "rev-vdW-DF2": [-0.14, 0.87, 5.5, 6.9, 7.8], "r²SCAN+rVV10": [-0.17, 0.9, 5.1, 6.6, 7.6], "optB88-vdW": [-0.21, 0.82, 6.0, 7.3, 8.2], "RPBE": [-0.19, 0.87, 5.4, 6.8, 7.8], "bonds_at_the_saddle": "C–H 1.86 Å", "log10_prefactor": 14.5}, {"step": "CH3NCCH* → CH3N* + CHC*", "rev-vdW-DF2": [0.88, 1.4, -0.9, 1.6, 3.3], "r²SCAN+rVV10": [0.93, 1.47, -1.7, 0.9, 2.8], "optB88-vdW": [0.81, 1.34, -0.3, 2.1, 3.7], "RPBE": [0.96, 1.49, -1.9, 0.7, 2.6], "bonds_at_the_saddle": "C–N 2.18 Å", "log10_prefactor": 13.8}, {"step": "CH3N* → CH2N* + H*", "rev-vdW-DF2": [-0.01, 0.71, 7.3, 8.3, 9.0], "r²SCAN+rVV10": [-0.01, 0.77, 6.7, 7.8, 8.6], "optB88-vdW": [-0.07, 0.71, 7.2, 8.3, 9.0], "RPBE": [-0.14, 0.65, 7.9, 8.8, 9.5], "bonds_at_the_saddle": "C–H 1.69 Å", "log10_prefactor": 14.5}, {"step": "CH2N* → HCN* + H*", "rev-vdW-DF2": [0.19, 0.78, 5.9, 7.1, 7.9], "r²SCAN+rVV10": [0.18, 0.86, 5.0, 6.4, 7.3], "optB88-vdW": [0.11, 0.78, 5.9, 7.1, 7.9], "RPBE": [0.17, 0.87, 4.9, 6.3, 7.2], "bonds_at_the_saddle": "C–H 1.60 Å", "log10_prefactor": 13.9}, {"step": "CHC* → C2* + H*", "rev-vdW-DF2": [-0.18, 0.83, 5.2, 6.5, 7.5], "r²SCAN+rVV10": [-0.22, 0.86, 4.8, 6.2, 7.2], "optB88-vdW": [-0.19, 0.89, 4.5, 6.0, 7.0], "RPBE": [-0.1, 0.98, 3.6, 5.2, 6.3], "bonds_at_the_saddle": "C–H 1.62 Å", "log10_prefactor": 13.8}, {"step": "CH2* → CH* + H*", "rev-vdW-DF2": [-0.17, 0.93, 4.3, 5.8, 6.9], "r²SCAN+rVV10": [-0.21, 1.01, 3.5, 5.1, 6.3], "optB88-vdW": [-0.22, 0.93, 4.3, 5.8, 6.9], "RPBE": [-0.18, 1.0, 3.5, 5.2, 6.3], "bonds_at_the_saddle": "C–H 1.65 Å", "log10_prefactor": 14.0}, {"step": "C2* + CH* → CHCC*", "times": "1/2", "rev-vdW-DF2": [-0.28, 1.09, 1.1, 3.1, 4.6], "r²SCAN+rVV10": [-0.22, 1.19, 0.0, 2.2, 3.8], "optB88-vdW": [-0.27, 1.14, 0.6, 2.7, 4.2], "RPBE": [-0.32, 1.17, 0.3, 2.4, 4.0], "bonds_at_the_saddle": "C–C 2.10 Å", "log10_prefactor": 12.7}, {"step": "CH* → C* + H*", "times": "1/2", "rev-vdW-DF2": [0.51, 1.23, 0.9, 3.0, 4.5], "r²SCAN+rVV10": [0.59, 1.33, -0.1, 2.2, 3.8], "optB88-vdW": [0.5, 1.21, 1.2, 3.2, 4.7], "RPBE": [0.7, 0.3, 2.5, 4.1], "bonds_at_the_saddle": "C–H 1.84 Å", "log10_prefactor": 13.8}, {"step": "(Cp)* + H* → CpH*", "times": "5/2", "rev-vdW-DF2": [0.98, 1.2, 0.1, 2.3, 3.9], "r²SCAN+rVV10": [1.05, 1.3, -1.0, 1.4, 3.1], "optB88-vdW": [1.03, 1.28, -0.8, 1.6, 3.3], "RPBE": [1.17, 1.3, -1.0, 1.5, 3.2], "bonds_at_the_saddle": "C–H 1.38 Å", "log10_prefactor": 12.9}, {"step": "CpH* → CpH(g)", "times": "5/2", "rev-vdW-DF2": [1.43, 1.43, 1.7, 4.3, 6.1], "r²SCAN+rVV10": [1.5, 1.5, 0.9, 3.7, 5.6], "optB88-vdW": [1.49, 1.49, 1.0, 3.8, 5.7], "RPBE": [0.31, 0.31, 13.0, 13.1, 13.1], "log10_prefactor": 16.9}, {"step": "CHCC* + H* → CHCHC*", "times": "1/2", "rev-vdW-DF2": [-0.42, 1.19, 0.1, 2.3, 3.8], "r²SCAN+rVV10": [-0.43, -1.0, 1.4, 3.1], "optB88-vdW": [-0.4, 1.25, -0.5, 1.8, 3.4], "RPBE": [-0.47, 1.26, -0.6, 1.7, 3.3], "bonds_at_the_saddle": "C–H 1.62 Å", "log10_prefactor": 12.8}, {"step": "CHCHC* + C2* → CCHCHCC*", "times": "1/2", "rev-vdW-DF2": [0.15, 1.11, 0.4, 2.5, 4.0], "r²SCAN+rVV10": [0.25, 1.2, -0.5, 1.7, 3.3], "optB88-vdW": [0.23, 1.18, -0.3, 1.9, 3.5], "RPBE": [0.22, 1.22, -0.7, 1.6, 3.2], "bonds_at_the_saddle": "C–C 1.92 Å", "log10_prefactor": 12.3}, {"step": "CCHCHCC* → cyclo[CCCCHCH]*", "times": "1/2", "rev-vdW-DF2": [-0.82, 0.22, 10.2, 10.7, 11.0], "r²SCAN+rVV10": [-0.88, 0.27, 9.8, 10.3, 10.7], "optB88-vdW": [-0.79, 0.23, 10.2, 10.6, 11.0], "RPBE": [-0.9, 0.24, 10.1, 10.6, 10.9], "bonds_at_the_saddle": "C–C 2.30 Å", "log10_prefactor": 12.6}, {"step": "C* + N* → CN*", "times": "1/2", "rev-vdW-DF2": [-0.91, 1.04, 2.2, 4.1, 5.5], "r²SCAN+rVV10": [-1.04, 1.02, 2.4, 4.3, 5.6], "optB88-vdW": [-0.96, 1.01, 2.5, 4.4, 5.7], "RPBE": [-1.39, 0.86, 4.1, 5.7, 6.8], "bonds_at_the_saddle": "C–N 2.06 Å", "log10_prefactor": 13.2}, {"step": "CN* + H* → HCN*", "times": "1/2", "rev-vdW-DF2": [0.59, 1.15, 0.8, 2.9, 4.3], "r²SCAN+rVV10": [0.69, 1.25, -0.4, 1.9, 3.5], "optB88-vdW": [0.64, 1.23, -0.2, 2.1, 3.7], "RPBE": [0.65, 1.23, -0.1, 2.1, 3.7], "bonds_at_the_saddle": "C–H 1.42 Å", "log10_prefactor": 13.0}, {"step": "HCN* → HCN(g)", "times": "3/2", "rev-vdW-DF2": [1.78, 1.78, -2.2, 1.1, 3.3], "r²SCAN+rVV10": [1.89, 1.89, -3.3, 0.1, 2.5], "optB88-vdW": [1.86, 1.86, -3.0, 0.3, 2.7], "RPBE": [1.28, 1.28, 3.1, 5.4, 7.0], "log10_prefactor": 16.7}, {"step": "2 H* → H2*", "times": "17/8", "rev-vdW-DF2": [0.55, 1.13, 2.1, 4.2, 5.7], "r²SCAN+rVV10": [0.62, 1.21, 1.3, 3.5, 5.1], "optB88-vdW": [0.6, 1.19, 1.5, 3.7, 5.2], "RPBE": [0.55, 1.19, 1.5, 3.7, 5.2], "bonds_at_the_saddle": "H–H 1.36 Å", "log10_prefactor": 14.1}, {"step": "H2* → H2(g)", "times": "17/8", "rev-vdW-DF2": [0.22, 0.22, 11.9, 12.1, 12.3], "r²SCAN+rVV10": [0.24, 0.24, 11.7, 11.9, 12.1], "optB88-vdW": [0.22, 0.22, 11.8, 12.1, 12.2], "RPBE": [0.05, 0.05, 13.0, 13.1, 13.1], "log10_prefactor": 14.0}, {"step": "Sc* → Sc(s)"}, {"step": "Sc(s) + Si* → ScSi(s)"}]}, {"dose": "SiH3CH3", "sum": "1/4 Sc(CH3NC(CH3)NCH2)* + 1/2 cyclo[CCCCHCH]* + SiH3CH3(g) + 1/2 N* → 1/4 Sc(Me-amd)Cp2(g) + 1/8 H2(g) + 1/4 N2(g) + CH4(g) + Si*", "steps": [{"step": "SiH3CH3(g) → SiH3CH3*", "rev-vdW-DF2": [-1.1, 0.0, 5.1, 5.0, 5.0], "r²SCAN+rVV10": [-1.18, 0.0, 5.1, 5.0, 5.0], "optB88-vdW": [-1.13, 0.0, 5.1, 5.0, 5.0], "RPBE": [-0.48, 0.0, 5.1, 5.0, 5.0]}, {"step": "SiH3CH3* → SiH2CH3* + H*", "rev-vdW-DF2": [-0.19, 0.18, 11.5, 11.8, 11.9], "r²SCAN+rVV10": [-0.18, 0.23, 11.0, 11.3, 11.6], "optB88-vdW": [-0.23, 0.2, 11.4, 11.6, 11.8], "RPBE": [-0.3, 0.23, 11.1, 11.4, 11.6], "bonds_at_the_saddle": "Si–H 2.10 Å", "log10_prefactor": 13.4}, {"step": "SiH2CH3* → SiHCH3* + H*", "rev-vdW-DF2": [-0.1, 0.29, 10.2, 10.7, 10.9], "r²SCAN+rVV10": [-0.11, 0.33, 9.8, 10.3, 10.6], "optB88-vdW": [-0.06, 0.37, 9.4, 10.0, 10.3], "RPBE": [0.11, 0.43, 8.8, 9.4, 9.9], "bonds_at_the_saddle": "Si–H 2.17 Å", "log10_prefactor": 13.2}, {"step": "SiHCH3* → SiCH3* + H*", "rev-vdW-DF2": [-0.17, 0.44, 8.7, 9.4, 9.9], "r²SCAN+rVV10": [-0.21, 0.49, 8.2, 9.0, 9.6], "optB88-vdW": [-0.18, 0.47, 8.4, 9.2, 9.7], "RPBE": [-0.14, 0.54, 7.6, 8.5, 9.2], "bonds_at_the_saddle": "Si–H 2.40 Å", "log10_prefactor": 13.3}, {"step": "Sc(CH3NC(CH3)NCH2)* + H* → Sc(Me-amd)*", "times": "1/4", "rev-vdW-DF2": [-0.11, 0.89, 3.4, 5.0, 6.1], "r²SCAN+rVV10": [-0.11, 0.97, 2.6, 4.4, 5.6], "optB88-vdW": [-0.07, 0.94, 2.9, 4.6, 5.8], "RPBE": [-0.16, 0.94, 2.9, 4.6, 5.8], "bonds_at_the_saddle": "C–H 1.71 Å", "log10_prefactor": 12.9}, {"step": "cyclo[CCCCHCH]* + H* → cyclo[CCCHCHCH]*", "times": "1/2", "rev-vdW-DF2": [-0.27, 1.11, 0.7, 2.8, 4.3], "r²SCAN+rVV10": [-0.25, 1.17, 0.1, 2.3, 3.8], "optB88-vdW": [-0.2, 1.18, 0.0, 2.2, 3.7], "RPBE": [-0.27, 1.17, 0.2, 2.3, 3.9], "bonds_at_the_saddle": "C–H 1.66 Å", "log10_prefactor": 12.6}, {"step": "cyclo[CCCHCHCH]* + H* → cyclo[CCHCHCHCH]*", "times": "1/2", "rev-vdW-DF2": [-0.13, 1.08, 1.9, 3.9, 5.3], "r²SCAN+rVV10": [-0.09, 1.16, 1.1, 3.2, 4.7], "optB88-vdW": [-0.15, 1.11, 1.6, 3.7, 5.1], "RPBE": [-0.4, 1.15, 1.1, 3.2, 4.7], "bonds_at_the_saddle": "C–H 1.82 Å", "log10_prefactor": 13.4}, {"step": "cyclo[CCHCHCHCH]* + H* → (Cp)*", "times": "1/2", "rev-vdW-DF2": [-0.44, 1.13, 1.2, 3.3, 4.8], "r²SCAN+rVV10": [-0.42, 1.24, 0.0, 2.3, 3.9], "optB88-vdW": [-0.38, 1.25, 0.0, 2.3, 3.9], "RPBE": [-0.47, 1.26, -0.1, 2.2, 3.8], "bonds_at_the_saddle": "C–H 1.59 Å", "log10_prefactor": 13.2}, {"step": "Sc(Me-amd)* + (Cp)* → Sc(Me-amd)(Cp)*", "times": "1/4", "rev-vdW-DF2": [-1.22, 0.49, 7.9, 8.8, 9.4], "r²SCAN+rVV10": [-1.19, 0.51, 7.8, 8.6, 9.3], "optB88-vdW": [-1.2, 0.44, 8.5, 9.2, 9.8], "RPBE": [-1.04, 0.55, 7.3, 8.2, 8.9], "bonds_at_the_saddle": "Sc–C 3.18 Å", "log10_prefactor": 13.1}, {"step": "Sc(Me-amd)(Cp)* + (Cp)* → Sc(Me-amd)Cp2*", "times": "1/4", "rev-vdW-DF2": [0.71, 0.81, 2.7, 4.3, 5.3], "r²SCAN+rVV10": [0.68, 0.78, 3.1, 4.6, 5.6], "optB88-vdW": [0.67, 0.74, 3.5, 4.9, 5.8], "RPBE": [1.14, 1.14, -1.2, 1.0, 2.6], "bonds_at_the_saddle": "Sc–C 3.10 Å", "log10_prefactor": 11.4}, {"step": "Sc(Me-amd)Cp2* → Sc(Me-amd)Cp2(g)", "times": "1/4", "rev-vdW-DF2": [2.62, 2.62, -5.8, -0.9, 2.4], "r²SCAN+rVV10": [2.67, 2.67, -6.3, -1.4, 2.0], "optB88-vdW": [2.8, 2.8, -7.7, -2.6, 1.0], "RPBE": [-0.06, 0.0, 13.0, 13.1, 13.1], "log10_prefactor": 22.1}, {"step": "SiCH3* → CH3* + Si*", "rev-vdW-DF2": [-0.33, 0.58, 8.2, 9.3, 10.0], "r²SCAN+rVV10": [-0.42, 0.6, 8.0, 9.1, 9.8], "optB88-vdW": [-0.38, 0.53, 8.7, 9.6, 10.3], "RPBE": [-0.45, 0.48, 9.3, 10.1, 10.7], "bonds_at_the_saddle": "C–Si 2.83 Å", "log10_prefactor": 14.3}, {"step": "CH3* + H* → CH4*", "rev-vdW-DF2": [-0.01, 1.19, 1.1, 3.4, 4.9], "r²SCAN+rVV10": [0.01, 0.1, 2.5, 4.2], "optB88-vdW": [0.05, 1.26, 0.4, 2.7, 4.4], "RPBE": [-0.13, 1.19, 1.1, 3.3, 4.9], "bonds_at_the_saddle": "C–H 1.70 Å", "log10_prefactor": 13.8}, {"step": "CH4* → CH4(g)", "rev-vdW-DF2": [0.26, 0.26, 11.2, 11.5, 11.6], "r²SCAN+rVV10": [0.29, 0.29, 10.8, 11.1, 11.4], "optB88-vdW": [0.29, 0.29, 10.8, 11.2, 11.4], "RPBE": [-0.05, 0.0, 13.0, 13.1, 13.1], "log10_prefactor": 13.7}, {"step": "2 H* → H2*", "times": "1/8", "values": "as above"}, {"step": "H2* → H2(g)", "times": "1/8", "values": "as above"}, {"step": "2 N* → N2*", "times": "1/4", "note": "Its lowest proposed path had no saddle. Any further barrier is the height of a pose on that path over the lowest one.", "rev-vdW-DF2": [1.14, -0.7, 1.8, 3.6], "r²SCAN+rVV10": [1.19, 1.27, -0.4, 2.1, 3.8], "optB88-vdW": [1.19, 1.34, -1.2, 1.4, 3.2], "RPBE": [0.78, 1.22, 0.1, 2.5, 4.1], "log10_prefactor": 13.2}, {"step": "N2* → N2(g)", "times": "1/4", "rev-vdW-DF2": [0.76, 0.76, 8.2, 9.5, 10.4], "r²SCAN+rVV10": [0.73, 0.73, 8.6, 9.8, 10.7], "optB88-vdW": [0.82, 0.82, 7.6, 9.0, 10.0], "RPBE": [0.24, 0.24, 13.0, 13.1, 13.1], "log10_prefactor": 16.2}]}]}, "competing_reactions": {"fastest_steps_of_each_reactant_and_ligand": {"Sc(Me-amd)Cp2*": [{"step": "Sc(Me-amd)Cp2* → Sc(Me-amd)(Cp)* + (Cp)*", "values": "as above"}, {"step": "Sc(Me-amd)Cp2* → Sc(cyclo[CCHCHCHCH])(Me-amd)(Cp)* + H*", "rev-vdW-DF2": [-0.24, 0.94, 5.0, 6.5, 7.5], "r²SCAN+rVV10": [-0.31, 0.99, 4.4, 6.0, 7.2], "optB88-vdW": [-0.29, 0.95, 4.9, 6.4, 7.5], "RPBE": [-0.32, 0.95, 4.9, 6.4, 7.5], "bonds_at_the_saddle": "C–H 1.67 Å", "log10_prefactor": 14.7}, {"step": "Sc(Me-amd)Cp2* → ScCp2* + Me-amd*", "rev-vdW-DF2": [-0.17, 0.87, 4.5, 6.2, 7.3], "r²SCAN+rVV10": [-0.22, 0.84, 4.9, 6.5, 7.6], "optB88-vdW": [-0.09, 0.85, 4.7, 6.3, 7.5], "RPBE": [-0.82, 0.54, 8.1, 9.1, 9.8], "bonds_at_the_saddle": "Sc–N 2.65 Å", "log10_prefactor": 13.8}, {"step": "Sc(Me-amd)Cp2* → Sc(Me-amd)Cp2(g)", "values": "as above"}], "SiH3CH3*": [{"step": "SiH3CH3* → SiH2CH3* + H*", "values": "as above"}, {"step": "SiH3CH3* → SiH3* + CH3*", "rev-vdW-DF2": [0.02, 0.59, 7.2, 8.3, 9.0], "r²SCAN+rVV10": [0.03, 0.64, 6.8, 7.9, 8.7], "optB88-vdW": [-0.04, 0.54, 7.8, 8.7, 9.4], "RPBE": [-0.01, 0.61, 7.1, 8.1, 8.9], "bonds_at_the_saddle": "C–Si 2.75 Å", "log10_prefactor": 13.5}, {"step": "SiH3CH3* → SiH3CH3(g)", "rev-vdW-DF2": [1.1, 1.1, 4.4, 6.4, 7.7], "r²SCAN+rVV10": [1.18, 1.18, 3.6, 5.7, 7.2], "optB88-vdW": [1.13, 1.13, 4.1, 6.1, 7.5], "RPBE": [0.48, 0.48, 11.0, 11.9, 12.4], "log10_prefactor": 16.0}], "Me-amd*": [{"step": "Me-amd* → CH3NC(CH3)NCH2* + H*", "rev-vdW-DF2": [0.45, 1.42, -0.4, 1.9, 3.6], "r²SCAN+rVV10": [0.49, 1.54, -1.6, 0.9, 2.7], "optB88-vdW": [0.4, 1.45, -0.7, 1.7, 3.4], "RPBE": [0.57, 1.53, -1.6, 0.9, 2.7], "bonds_at_the_saddle": "C–H 1.84 Å", "log10_prefactor": 14.4}, {"step": "Me-amd* → CH3CNCH3* + CH3N*", "rev-vdW-DF2": [0.76, 1.65, -4.0, -1.2, 0.8], "r²SCAN+rVV10": [0.86, 1.8, -5.7, -2.6, -0.3], "optB88-vdW": [0.73, 1.56, -3.2, -0.5, 1.5], "RPBE": [0.98, 2.02, -8.0, -4.5, -2.0], "bonds_at_the_saddle": "N–C 2.12 Å", "log10_prefactor": 13.3}], "(Cp)*": [{"step": "(Cp)* → cyclo[CCHCHCHCH]* + H*", "rev-vdW-DF2": [0.44, 1.57, -2.5, 0.2, 2.0], "r²SCAN+rVV10": [0.42, 1.66, -3.5, -0.7, 1.3], "optB88-vdW": [0.38, 1.62, -3.1, -0.3, 1.6], "RPBE": [0.47, 1.72, -4.1, -1.2, 0.8], "bonds_at_the_saddle": "C–H 1.59 Å", "log10_prefactor": 13.9}]}, "the_precursor_alone": {"about": "One dose and purge of the precursor on the clean face at 400 °C, in rev-vdW-DF2's simulation.", "gases_given_off_less_taken_up_per_nm2": {"H2(g)": 3.6, "Sc(Me-amd)Cp2(g)": -0.86, "CpH(g)": 0.0084}, "left_on_each_nm2": {"cyclo[CCCCHCH]*": 1.3, "N*": 0.48, "Sc(Me-amd)(Cp)*": 0.41, "CN*": 0.39, "CHCC*": 0.27, "C*": 0.11}, "one_of_its_routes": "Sc(Me-amd)Cp2(g) → Sc(Me-amd)(Cp)* + cyclo[CCCCHCH]* + 3/2 H2(g)", "steps": [{"step": "Sc(Me-amd)Cp2(g) → Sc(Me-amd)Cp2*", "values": "as above"}, {"step": "Sc(Me-amd)Cp2* → Sc(Me-amd)(Cp)* + (Cp)*", "values": "as above"}, {"step": "(Cp)* → cyclo[CCHCHCHCH]* + H*", "values": "as above"}, {"step": "cyclo[CCHCHCHCH]* → cyclo[CCCHCHCH]* + H*", "rev-vdW-DF2": [0.13, 1.21, 2.5, 4.4, 5.8], "r²SCAN+rVV10": [0.09, 1.25, 2.1, 4.1, 5.5], "optB88-vdW": [0.15, 1.26, 2.0, 4.0, 5.4], "RPBE": [0.4, 1.56, -1.2, 1.3, 3.1], "bonds_at_the_saddle": "C–H 1.82 Å", "log10_prefactor": 15.0}, {"step": "cyclo[CCCHCHCH]* → cyclo[CCCCHCH]* + H*", "rev-vdW-DF2": [0.27, 1.38, -0.9, 1.5, 3.1], "r²SCAN+rVV10": [0.25, 1.43, -1.4, 1.0, 2.8], "optB88-vdW": [0.2, 1.38, -0.9, 1.5, 3.1], "RPBE": [0.27, 1.43, -1.4, 1.0, 2.7], "bonds_at_the_saddle": "C–H 1.66 Å", "log10_prefactor": 13.6}, {"step": "2 H* → H2*", "times": "3/2", "values": "as above"}, {"step": "H2* → H2(g)", "times": "3/2", "values": "as above"}]}, "by_thermodynamics": {"about": "Each reactant's most favourable overall reaction by itself or with the film, whatever its rate, among the calculated solids and this network's gases, by rev-vdW-DF2's free energy at 300 °C.", "Sc(Me-amd)Cp2": {"reaction": "21/2 ScSi(s) + Sc(Me-amd)Cp2(g) → 19/2 ScH2(s) + 2 ScN(s) + 21/2 SiC(s) + 7/2 C(s)", "agreement": "The functionals agree on the sign at 300 °C, where they differ by up to 9.52 eV, or 87% of its mean size."}, "SiH3CH3": {"reaction": "SiH3CH3(g) → SiC(s) + 3 H2(g)"}}, "decomposition_in_the_gas": {"method": "Single points in Gaussian bases in our DFT code, on PBE0-D3(BJ) structures, for the single steps that a search with the learned potential OrbMol-v2 found likeliest. Saddles have transition-state theory's rates, and bonds that break without one a ceiling, from rejoining at every collision. The rates are for 10 Pa of the vapour in 100 Pa of N2, and are forward ones alone, so less is lost where the products rejoin. Surfaces, chains and routes of several steps aren't counted, and can be far faster. Against 5 measured rates of silanes' and aluminium alkyls' eliminations at high pressure, the rates were off by a mean factor of 18.1 in ωB97M-V, 19.8 in PBE0-D3(BJ) and 86.0 in r²SCAN-D4. As free-energy barriers, in ωB97M-V, 8 differences between them of over 0.2 eV (0.68 on average) were 29% off, and 100% had the right sign. So ωB97M-V missed our pass mark (tenfold, with differences under 50% off and 85% right in sign). No transition metal's rate was checked, nor the slowing at low pressure. These rates aren't in the simulation.", "Sc(Me-amd)Cp2": {"fastest_at_400_°C": "Sc(Me-amd)Cp2 → Sc(CH3)Cp2 + CH3NCNCH3", "doubts": ["The total lacks Sc(Me-amd)Cp2 → ScHCp2 + CH3NC(CH3)NCH2, which has no rate but may be faster."], "log10 of a ceiling on the calculated channels' forward rate per second at 200, 300 and 400 °C": {"ωB97M-V": [-14.4, -9.5, -6.1], "PBE0-D3(BJ)": [-13.9, -8.6, -5.5], "r²SCAN-D4": [-12.3, -7.7, -4.3], "ωB97M(2)": [-14.4, -9.6, -6.1], "CCSD(T)": [-14.2, -9.4, -6.0]}}, "SiH3CH3": {"fastest_at_400_°C": "SiH3CH3 → SiHCH3 + H2", "doubts": ["This molecule is one of the check's. At 915 °C and high pressure, ωB97M-V's rate for single molecules is 1.8 times too slow."], "log10 of the calculated channels' forward rate per second at 200, 300 and 400 °C": {"ωB97M-V": [-14.1, -9.2, -5.7], "PBE0-D3(BJ)": [-12.9, -8.2, -4.9], "r²SCAN-D4": [-12.6, -7.9, -4.7], "ωB97M(2)": [-15.1, -10.0, -6.4], "CCSD(T)": [-14.6, -9.5, -6.0]}}}}, "simulated_growth": {"about": "Simulated every 25 °C. Growth is the metal's atoms a nm² in the last cycle, and counts from 0.15. It's unlimited, as in chemical vapour deposition, if it's over 30 or if a dose of the precursor by itself still deposits over a quarter as much after 200 to 1,900 s of it, on the shared steps, which lack any traps or routes that this cycle's add. That deposit may then still be changing, by tenfold or more. What one reactant deposits otherwise is named at about that share, and etching is a net loss of the metal. Such rates assume an endless supply of gas. Self-limited growth needn't be saturated, since the cycle may clear the residues that stop a reactant by itself. A window is where growth is self-limited, the metal's share of the deposit is within 9 at.% of the film's, the precursor doesn't go on depositing with its residues, and no foreign solid is named. One is named only if it's favoured at the end of every dose (in unlimited growth, of the precursor's), among the elements and the incomplete set of compounds, nearly all binary, that were calculated. The face also has to hold over one atom a nm² of each of its foreign elements, even if only in whole ligands, so a solid may be favoured within a window too. Of several, the one that gains most for each of its atoms is named, though another may be more stable. All four functionals put every checked deposition from a halide, a carbonyl or RuO4 too far uphill, by about half of its enthalpy's mean size, so a lack of growth, or etching, may be false even where they agree.", "doubt": "As the precursor lands, a ligand already lets go of much of its hold on the metal, so its binding includes that, and its first barriers aren't those of the whole molecule. Whether a search finds such a form is partly chance, and can make similar precursors' binding differ by over 2 eV. The precursor's carbon has no sink in the model's main runs, so any that stays shuts the face, and limits the growth by assumption. A lack of deposition by the precursor alone, or a window's upper end, is therefore no sign that it's stable. In the other limit, if its carbon can also become graphite with no barrier, which may be too easy, the precursor alone first goes on depositing at 450 °C in rev-vdW-DF2. Only bare C atoms and chains become graphite, so any other fragments can jam the face, and delay that by over 100 K.", "rev-vdW-DF2": {"outcomes": {"50 to 650 °C": "no growth of ScSi, with solid SiC favoured"}, "°C": [100, 150, 200, 250, 300, 350, 400], "Sc in a cycle": [0, 0, 0, 0, 0, 0, 0], "Si in a cycle": [0, 0, 0, 0, 0, 0, 0], "Sc from the precursor alone, with no sink for its carbon": [0, 0, 0, 0, 0, 0.026, 0], "Sc from the precursor alone, if its residues can form solids, and its carbon graphite, with no barrier": [0, 0, 0, 0, 0, 0.021, 0.049], "C left in broken ligands by its first dose": [0, 0.0077, 0.18, 2.8, 5.8, 6.4, 8.1], "at_400_°C_where_the_cycles_give_no_growth": {"left_on_each_nm2": {"Si*": 18, "cyclo[CCCCHCH]*": 2.7, "N*": 1.4, "C2*": 0.52}, "most_limiting_step": "The face is still slowly filling with C, of which the doses remove less than they bring."}}, "r²SCAN+rVV10": {"outcomes": {"50 to 650 °C": "no growth of ScSi, with solid SiC favoured"}, "°C": [100, 150, 200, 250, 300, 350, 400], "Sc in a cycle": [0, 0, 0, 0, 0, 0, 0], "Si in a cycle": [0, 0, 0, 0, 0, 0, 0], "Sc from the precursor alone, with no sink for its carbon": [0, 0, 0, 0, 0, 0, 0.0099], "Sc from the precursor alone, if its residues can form solids, and its carbon graphite, with no barrier": [0, 0, 0, 0, 0, 0, 0.014], "C left in broken ligands by its first dose": [0, 0, 0.07, 0.87, 5.6, 7.5, 11], "at_400_°C_where_the_cycles_give_no_growth": {"left_on_each_nm2": {"Si*": 17, "cyclo[CCCCHCH]*": 2.4, "N*": 2.1, "Sc(cyclo[CCHCHCHCH])(Cp)*": 0.25}, "most_limiting_step": "None was confirmed. Making Sc(cyclo[CCHCHCHCH])(Cp)* → Sc(Cp)* + cyclo[CCHCHCHCH]* ten times faster both ways raises the growth a few cycles later from 0.00089 to 0.0022, the most of 21 tried that pile up no residue, but that gain fades. Over the last 20 of 200 more cycles the mean growth is 0.00011 with that haste, and 0.00043 without. No other step was followed so long."}}, "optB88-vdW": {"outcomes": {"50 to 650 °C": "no growth of ScSi, with solid SiC favoured"}, "°C": [100, 150, 200, 250, 300, 350, 400], "Sc in a cycle": [0, 0, 0, 0, 0, 0, 0], "Si in a cycle": [0, 0, 0, 0, 0, 0, 0], "Sc from the precursor alone, with no sink for its carbon": [0, 0, 0, 0, 0, 0.026, 0], "Sc from the precursor alone, if its residues can form solids, and its carbon graphite, with no barrier": [0, 0, 0, 0, 0, 0.029, 0.0052], "C left in broken ligands by its first dose": [0, 0.015, 0.2, 1.9, 6.1, 6.8, 8.9], "at_400_°C_where_the_cycles_give_no_growth": {"left_on_each_nm2": {"Si*": 17, "cyclo[CCCCHCH]*": 2.2, "N*": 1.7, "C2*": 1.1}, "most_limiting_step": "(Cp)* → cyclo[CCHCHCHCH]* + H*, in the dose and purge of Sc(Me-amd)Cp2. Its barrier on the bare face is 1.62 eV. Made ten times faster both ways, it raises the growth a few cycles later from 1.5e-06 to 4.7e-06, the most of 46 tried that pile up no residue. Over the last 20 of 200 more cycles the mean growth is 3e-06 with that haste, and 1e-06 without."}}, "RPBE": {"outcomes": {"50 to 75 °C": "no growth of ScSi, with solid C favoured", "100 to 175 °C": "no growth of ScSi, with solid SiC favoured", "200 to 650 °C": "no growth of ScSi"}, "°C": [100, 150, 200, 250, 300, 350, 400], "Sc in a cycle": [0, 0, 0, 0, 0, 0, 0], "Si in a cycle": [0, 0, 0, 0, 0, 0, 0], "Sc from the precursor alone, with no sink for its carbon": [0, 0, 0, 0, 0, 0, 0], "Sc from the precursor alone, if its residues can form solids, and its carbon graphite, with no barrier": [0, 0, 0, 0, 0, 0, 0], "C left in broken ligands by its first dose": [0, 0, 0, 0, 0, 0, 0], "at_400_°C_where_the_cycles_give_no_growth": {"left_on_each_nm2": {"Si*": 16, "C2*": 0.17}, "most_limiting_step": "Sc(Me-amd)Cp2* → Sc(Me-amd)(Cp)* + (Cp)*, in the dose and purge of Sc(Me-amd)Cp2. Its barrier on the bare face is 0.00 eV. Made ten times faster both ways, it raises the growth a few cycles later from 2.5e-05 to 4.6e-05, the most of 43 tried that pile up no residue. Over the last 20 of 200 more cycles the mean growth is 4.2e-05 with that haste, and 2.4e-05 without."}}, "rev-vdW-DF2, if every adsorbate crowds every other": {"50 to 150 °C": "no growth of ScSi, with solid SiC favoured", "175 to 250 °C": "no growth of ScSi", "275 °C": "no growth of ScSi, with solid SiC favoured", "300 °C": "no growth of ScSi, with solid C favoured", "325 to 450 °C": "no growth of ScSi, with solid SiC favoured", "475 to 650 °C": "no growth of ScSi"}}, "one_simulated_cycle": {"about": "Cycle 100 of rev-vdW-DF2's simulation at 400 °C, on each nm². Only the largest amounts are given.", "doses": [{"dose": "Sc(Me-amd)Cp2", "gases_given_off_less_taken_up": {}, "left_after_its_purge": {"Si*": 18, "cyclo[CCCCHCH]*": 2.7, "N*": 1.4, "C2*": 0.52, "CHCC*": 0.31}, "change_in_solids": {}}, {"dose": "SiH3CH3", "gases_given_off_less_taken_up": {}, "left_after_its_purge": {"Si*": 18, "cyclo[CCCCHCH]*": 2.7, "N*": 1.4, "C2*": 0.52, "CHCC*": 0.31}, "change_in_solids": {}}]}, "simulated_window_up_to_400_°C": {"rev-vdW-DF2": "none", "r²SCAN+rVV10": "none", "optB88-vdW": "none", "RPBE": "none", "agreement": "No functional has one.", "rev-vdW-DF2, if every adsorbate crowds every other": "none"}}